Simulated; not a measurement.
{"formula": "EuZnIO6", "space_group": "P312", "property": "refractive index and optical absorption", "method": {"name": "r²SCAN by independent particles, moved to HSE06's gap, without excitons, local fields, phonons or spin–orbit coupling", "program": "dft", "known_error": "We have no test on magnets, and in our tests on 54 other crystals with direct gaps over 1.2 eV, it missed the refractive index measured below the gap by 3% on average."}, "notes": ["Spin–orbit coupling, which is left out, splits a partly filled f shell, and may change the gap and this spectrum markedly.", "The onsets share the error of HSE06's gap. We have no test on trivalent europium, whose empty 4f level may set the gap, and in our tests on three chalcogenides of divalent europium, whose gaps start from 4f levels, HSE06 was 1 to 1.5 eV narrower than the measured gap.", "Coordinates of k are in the reciprocal axes of the conventional cell.", "The remaining notes are on the crystal's structure and ground state.", "r²SCAN puts Eu's filled 4f levels too high, which narrows the gap of a compound of divalent Eu or closes it, and its volume can be 5% too small. It also binds trivalent Eu too weakly, by about 0.6 eV for each Eu atom beyond its usual error, in our test against measurement.", "Beside the open 4f shell of trivalent Ce, Eu or Yb, the gap in r²SCAN usually opens at the 4f levels, and was 4 to 8 times too narrow in our tests on five oxides.", "r²SCAN can choose the wrong magnetic order, or give one to a crystal that really has none."], "caution": "Some of these results are doubtful; see the notes after them.", "structure": {"cell": {"a": 5.205, "c": 4.961}, "sites": [["Eu", "1a", 0, 0, 0], ["Zn", "1d", "1/3", "2/3", 0.5], ["I", "1f", "2/3", "1/3", 0.5], ["O", "6l", 0.377, 0.0291, 0.716]], "relaxed_in": "r²SCAN", "starting_structure": "a guess, made by putting other elements into another crystal's structure, and relaxing or resizing it with learned potentials"}, "values": {"refractive_index_at_long_wavelengths": 2.01, "electronic_permittivity": 4.05, "refractive_index_at_589_nm": 2.19, "refractive_index_at_589_nm_by_polarisation": {"across c": 2.19, "along c": 2.17}, "birefringence_at_long_wavelengths": 0.075, "birefringence_at_589_nm": 0.144, "abbe_number": 3.6, "onset_of_direct_absorption_at_1_per_μm_eV": 2.75, "onset_above_band_gap_eV": 0.07, "onset_of_direct_absorption_at_10_per_μm_eV": 2.77, "direct_absorption_at_589_nm_per_μm": 0, "efficiency_of_an_ideal_solar_cell_0.5_μm_thick_by_direct_absorption_percent": 7.7}, "ground_state": {"method": "r²SCAN", "program": "dft", "energy_above_hull_meV_per_atom": 0, "magnetic_order": "ferromagnetic"}, "notes_on_the_results": {"notes": ["Every transition is moved up by 2.40 eV, which makes the least direct gap 2.75 eV, as in HSE06. The band gap in HSE06 is 2.68 eV, and without phonons nothing is absorbed between the two.", "The transition across r²SCAN's least direct gap, at a point near k = (0.39, 0.22, 0.04), is weak: its Kane energy 2|p|²/m is 0.02 eV, as a mean over polarisations (0.03 across c and 0.00 along c). No transition at that point up to 3.0 eV higher has a mean Kane energy of 1 eV. But absorption is strong just above that gap, so the transition across the least direct gap doesn't describe the edge.", "Up to 10 eV, the mean ε₂, smoothed by 0.1 eV, has peaks of 6.6 at 3.0 eV, 0.48 at 5.5 eV, 1.3 at 7.1 eV and 1.4 at 8.0 eV.", "Sunlight (AM1.5G) offers 4.2 mA/cm² above the band gap of 2.68 eV, of which a film 500 nm thick on a mirror, with no reflection at its front, absorbs 3.5 by direct transitions. With only the radiative loss of a perfect absorber with that gap, a film's efficiency would be 7.7%. That is as uncertain as the absorption near the edge.", "The shift exceeds the gap that it corrects, so the strength of the absorption near the edge is uncertain. Where that absorption is strong, the index is uncertain too, even at long wavelengths. In a magnet one shift for all transitions is crude, and those within an ion's own shell, which colour many such crystals, are missing. Its magnetic order, with its orbitals, has less symmetry than the given structure, and so adds to any difference between polarisations. Domains, or warmth, would average that part out. If p, d or f levels of I form a band edge, spin–orbit coupling mixes them, which can brighten a weak or forbidden transition, though not one that parity forbids. r²SCAN misplaces the f levels of Eu, so the transitions from or to them are unreliable.", "The order of its spins splits polarisations that the given structure makes alike, so the spread of the onsets is unsure, and the birefringence may owe something to that order.", "The remaining notes are on the crystal's structure and ground state.", "Its Eu has a moment of about 6 μB, which marks it as trivalent, or nearly so. The real trivalent ion has no moment in its ground state, since its orbital moment, which is left out here, cancels its spin. r²SCAN also puts its one empty majority-spin 4f level at or just above the Fermi level, which closes any real gap or makes it far too narrow.", "A distortion to a lower symmetry strains the crystal by up to 0.6% and shifts atoms by up to 0.01 Å, which is averaged out in the structure that is given."]}, "run_times": {"this_property": ["HSE06 single point with band energies (9 atoms, 64 k-points, bands at 7 k-points, spin-polarised): 27 s on 16 vCPUs (AMD EPYC).", "r²SCAN single point with independent-particle optics (9 atoms, 320 k-points, 80-point k-mesh for the optics, 83 bands, k·p interpolation between the k-points, spin-polarised): 39 s on 16 vCPUs (Intel Xeon).", "r²SCAN single point with independent-particle optics (9 atoms, 320 k-points, 1 k-point for the optics, 23 empty bands, spin-polarised): 55 s on 16 vCPUs (AMD EPYC).", "Together these used 32 vCPU-minutes."]}}